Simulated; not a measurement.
{"formula": "InSiTe", "space_group": "R-3m", "property": "point defect", "of": {"defect": "interstitial H"}, "method": {"name": "r²SCAN+rVV10 supercell at one k-point, searched from several starting structures in PBEsol, corrected for its size, and set against HSE06's band edges", "program": "VASP 6.6.1, with our DFT code for the band edges and the permittivity, and pydefect 0.10.1 for the correction", "known_error": "Hydrogen's levels were 0.07 eV from measured ones on average in eight semiconductors; formation energies were 0.5 eV off for Schottky and Frenkel pairs, nearly all in halides, and a like calculation of neutral oxygen vacancies was 0.8 eV off."}, "notes": ["Charges from +1 to −1 were calculated, in a supercell of 48 atoms whose images lie 10.9 Å apart. There, at one mean-value k-point, away from Γ, VASP relaxed 14 defect structures with PBEsol, and then, with r²SCAN+rVV10, the best at each charge that the defect held. A relaxation stops, often at its first step in the second functional, once it is predicted to gain under 4 meV more in the first or 8 meV in the second, and that gain is counted. One that runs out of steps may have up to 50 meV left. The size correction (after Kumagai and Oba) uses a static permittivity of 9.0 to 12.2 by axis.", "H₂ is taken as no richer than at 1000 K and 1 bar, and all else is at 0 K.", "Only its likeliest places were calculated, so a lower one may have been missed. Only the nearest neighbours are listed, so longer bonds may be left out.", "The remaining notes are on the crystal's structure and ground state.", "Without spin–orbit coupling, a narrow gap in r²SCAN+rVV10 of a compound of Sb, Te, Hg or Tl can be too wide as well as too narrow.", "With spin–orbit coupling a gap in r²SCAN+rVV10 is usually too narrow, so it needn't be nearer the real one than the gap without."], "caution": "The crystal's structure or ground state is in some doubt; see the notes after the results.", "values": {"host_band_gap_eV": 0.9, "stable_charges": [1, -1], "transition_levels": [{"charges": "+1/-1", "above_valence_band_eV": 0.3, "below_conduction_band_eV": 0.6}], "formation_energy_with_fermi_level_at_valence_band_top_eV": {"+1": 1.36, "-1": 1.96}, "formation_energy_with_fermi_level_in_mid_gap_eV": 1.51, "growth_for_these_energies": {"favours_the_defect": "most", "chemical_potentials_from_elements_at_0_K_eV": {"H": -0.71}, "in_equilibrium_with": ["H₂ gas at 1000 K and 1 bar"]}}, "structure": {"cell": {"a": 4.104, "c": 36.788}, "sites": [["In", "6c", 0, 0, 0.2463], ["Si", "6c", 0, 0, 0.1761], ["Te", "6c", 0, 0, 0.3799]], "relaxed_in": "r²SCAN+rVV10", "starting_structure": "a guess, made by putting other elements into a structure that a learned potential had relaxed, and scaling its cell"}, "ground_state": {"method": "r²SCAN+rVV10", "program": "our DFT code", "energy_above_hull_meV_per_atom": 100, "magnetic_order": "none"}, "notes_on_the_results": {"notes": ["Aligned by the mean electrostatic potential, HSE06's valence-band top lies 0.18 eV below r²SCAN+rVV10's, and its conduction-band bottom 0.12 eV above r²SCAN+rVV10's, whose gap is 0.60 eV with the supercell's settings. These values leave out spin–orbit coupling, which narrows the ground state's gap by 0.11 eV. Unless it is said below, a deep level stays put while those edges move, so its depth changes by that edge's shift.", "The level (+1/−1) takes more than one electron at once (negative U), and there the charge 0 lies 0.27 eV higher by a hydrogen-like estimate.", "At a charge of +1, it has 1 Si at 1.54 Å, and one In atom has moved 0.9 Å away from it. At a charge of −1, it has 1 Si at 1.59 Å.", "The remaining notes are on the crystal's structure and ground state.", "The crystal's relaxation moved far from the starting structure."]}, "run_times": {"this_property": ["Our DFT code, r²SCAN single point, 2 runs (6 atoms): 5 s (256 k-points) and 7 s (64 k-points) on 4 vCPUs (AMD EPYC).", "Our DFT code, r²SCAN single point with band energies, 2 runs (6 atoms, 128 k-points): 5 s (bands at 3 k-points) and 8 s (bands at 89 k-points) on 4 vCPUs (AMD EPYC).", "Our DFT code, HSE06 single point with band energies (6 atoms, 100 k-points, bands at 1 k-point): 41 s on 16 vCPUs (AMD EPYC).", "Our DFT code, r²SCAN single point with band energies (6 atoms, 98 k-points, bands at 4 k-points): 6 s on 4 vCPUs (AMD EPYC).", "Our DFT code, r²SCAN DFPT Γ-point phonons, permittivity and Born charges with their ground state (6 atoms, 256 k-points, further k-points of its own for the field's response): 70 s on 16 vCPUs (AMD EPYC).", "pydefect, finite-size charge corrections, 14 runs: 2 to 4 s each on 4 vCPUs, summing to 45 s.", "Its runs, timed or not, include those on the perfect crystal, and any on an element, but not those behind its hull of competing phases."]}}